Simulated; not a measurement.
{"formula": "Sr2NiPtIn4", "space_group": "Amm2", "property": "plasma frequency and Fermi velocity", "method": {"name": "r²SCAN", "program": "The DFT code and BoltzTraP2 26.3.1", "known_error": "In our tests on 28 metals, its plasma frequencies missed the measured ones by 13% in the median and were mostly too high, most of all in the magnets Fe and FeSn, at 1.7 and 2.6 times the measured."}, "notes": ["BoltzTraP2 interpolated the bands from 1229 irreducible k-points. The sums over the Fermi surface are at 300 K, without spin–orbit coupling. The plasma frequency is Drude's, unscreened. All electrons are taken to have one mean free path λ, which isn't calculated. Correlations that make electrons heavier are left out."], "structure": {"cell": {"a": 7.843, "b": 4.43, "c": 11.09}, "sites": [["Sr", "2a", 0, 0, 0], ["Sr", "2b", 0.5, 0, 0.1117], ["Ni", "2a", 0, 0, 0.2754], ["Pt", "2b", 0.5, 0, 0.8327], ["In", "4c", 0.1879, 0, 0.7116], ["In", "4c", 0.2961, 0, 0.3944]], "relaxed_in": "r²SCAN", "starting_structure": "a calculated one from the Open Quantum Materials Database"}, "values": {"plasma_frequency_eV": 3.81, "rms_fermi_velocity_1e5_m_per_s": 5.67, "resistivity_times_mean_free_path_1e-16_ohm_m2": 20.7, "lowest_plasma_frequency_eV": 3.24, "highest_plasma_frequency_eV": 4.08, "resistivity_times_mean_free_path_along_best_axis_1e-16_ohm_m2": 18.3, "resistivity_times_mean_free_path_along_worst_axis_1e-16_ohm_m2": 26.6}, "ground_state": {"method": "r²SCAN", "program": "dft", "energy_above_hull_meV_per_atom": 30, "magnetic_order": "none"}, "notes_on_the_results": {"notes": ["The plasma frequency is 4.08 eV along b, 4.05 along a and 3.24 along c, with a root mean square of 3.81. On their own k-mesh, these sums have 0.42 states per eV and atom at the Fermi level.", "The resistivity times λ is 18.3 × 10⁻¹⁶ Ω m² along b, 19.1 along a and 26.6 along c, with a harmonic mean of 20.7."]}, "run_times": {"this_property": ["r²SCAN single point with band energies (8 atoms, 240 k-points, bands at 88 k-points): 38 s on 4 vCPUs (AMD EPYC).", "r²SCAN single point with band energies, 6 runs (8 atoms, 240 k-points): from 21 s (bands at 201 k-points) to 44 s (bands at 1,229 k-points) on 16 vCPUs (AMD EPYC), summing to 2.9 min.", "BoltzTraP2, band interpolation and Boltzmann transport, 4 runs (8 atoms, 6 bands): from 4 s (88 irreducible k-points) to 10 s (1,229 irreducible k-points) on 4 vCPUs (AMD EPYC), summing to 26 s.", "Together these used 51 vCPU-minutes."]}}